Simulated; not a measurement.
{"formula": "CdIn2S4", "space_group": "Fd-3m", "property": "the electronic and static permittivities, Born charges and optical vibrations at Γ", "method": {"name": "the dielectric response, starting from the crystal as relaxed in HSEsol", "program": "our DFT code", "run_in": "HSEsol", "by_quantity": ["birefringence: HSEsol, of the electrons alone, at long wavelengths; in size", "refractive index: HSEsol, of the electrons alone, at long wavelengths"], "in_general": "Perturbation theory gives the electronic permittivity and, except in most magnets, the Born charges. Where it can't take the ground state's functional, another stands in. Harmonic vibrations give the ions' part. Against measurements, r²SCAN's electronic permittivity was typically 5% off (HSE06's 2%), at worst 31% high or 66% low, and the top frequency 3%. Across 120 crystals, r²SCAN's static permittivity was typically 4% off below 20, and 21% above. Our DFT code gives the electrons' response and force constants. A repeat uses VASP. Our own scripts take slopes where runs give only forces or Berry phases, impose symmetry and sum rules, find the modes, and apply Gonze and Lee's formulas.", "caveats": ["Our DFT code calculated the response to a field and the vibrations at Γ by perturbation theory in HSEsol, for the relaxed crystal. The force constants come from a coarser k-mesh than usual, and are corrected by the change that r²SCAN shows between the two. The field's k-mesh was a little too coarse. So the response is corrected by two thirds of the change that r²SCAN shows from that mesh to a converged one, since HSE06's electronic permittivity changed by about that share in our tests.", "It is calculated as a normal spinel, with all the Cd on the tetrahedral sites. Real samples can be partly inverted."]}, "structure": {"origin_choice": 2, "cell": {"a": 10.802}, "sites": [["Cd", "8a", 0.125, 0.125, 0.125], ["In", "16d", 0.5, 0.5, 0.5], ["S", "32e", 0.2596, 0.2596, 0.2596]], "relaxed_in": "HSEsol", "starting_structure": "a measured one from the Crystallography Open Database"}, "values": {"electronic_permittivity": 6.17, "static_permittivity": 12.1, "refractive_index": 2.484, "birefringence": 0, "lowest_optical_vibration_at_Γ_in_cm⁻¹": 54, "highest_vibration_at_Γ_without_the_longitudinal_shift_in_cm⁻¹": 369, "highest_vibration_at_Γ_with_the_longitudinal_shift_in_cm⁻¹": 369}, "notes_on_the_results": {"notes": ["Our DFT code calculated the response to a field and the vibrations at Γ by perturbation theory in HSEsol, for the relaxed crystal. The force constants come from a coarser k-mesh than usual, and are corrected by the change that r²SCAN shows between the two. The field's k-mesh was a little too coarse. So the response is corrected by two thirds of the change that r²SCAN shows from that mesh to a converged one, since HSE06's electronic permittivity changed by about that share in our tests. Uncorrected, its mean is 5.98.", "Electronic permittivity ε∞, with the ions held: 6.17. Well below the gap and above the vibrations, the mean gives a refractive index of 2.484.", "Born charges in e, as means over directions: Cd +2.47, In +3.46 (principal values +3.02, +3.02 and +4.33), S −2.35 (principal values −2.77, −2.13 and −2.13).", "Static permittivity, with the ions free and the cell held: 12.1. Of the 5.92 that the ions add to the mean, 4.86 comes from the vibration at 220 cm⁻¹ (kinetic energy 69% S and 31% In) and 0.61 from that at 307 cm⁻¹ (87% S). The lowest vibration that adds 0.1 or more is at 72 cm⁻¹ (45% Cd, 42% In and 13% S), and adds 0.12. The polar vibrations' mean frequency, weighted by what each adds and taken over inverse squares, is 204 cm⁻¹.", "Optical vibrations at Γ, without the longitudinal shift, in cm⁻¹: 54 (×3), 72* (×3), 83 (×2), 95 (×3), 175* (×3), 180 (×3), 192, 192 (×2), 220* (×3), 233 (×3), 247 (×3), 283 (×2), 307* (×3), 311 (×3), 366, 369. Those marked * are infrared-active. The lowest one's kinetic energy is 86% In and 14% S, and the highest one's 100% S. With the field that a long polar wave brings, the polar vibrations reach 341 cm⁻¹ at most, so the highest frequency is still the 369 of one that isn't polar."]}, "run_times": {"this_calculation": ["Our DFT code, HSEsol DFPT Γ-point phonons with their ground state (14 atoms, 3×3×3 k-mesh): 2.7 min on 32 vCPUs (AMD EPYC).", "Our DFT code, r²SCAN DFPT Γ-point phonons with their ground state, 2 runs (14 atoms): 30 s (3×3×3 k-mesh) and 1.9 min (4×4×4 k-mesh) on 16 vCPUs.", "Our DFT code, HSEsol single point (14 atoms, 16 k-points): 11 s on 16 vCPUs (AMD EPYC).", "Our DFT code, HSEsol DFPT permittivity and Born charges with their ground state (14 atoms, 16 k-points): 78 s on 16 vCPUs (AMD EPYC).", "Our DFT code, r²SCAN DFPT permittivity and Born charges with their ground state (14 atoms, 16 k-points): 48 s on 4 vCPUs (AMD EPYC).", "Our DFT code, r²SCAN DFPT permittivity and Born charges with their ground state (14 atoms, 4×4×4 k-mesh, 8×8×8 k-mesh for the field's response in a reduced basis): 1.9 min on 16 vCPUs (AMD EPYC).", "Together these used 3.0 vCPU-hours."]}}